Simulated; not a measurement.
{"formula": "Y6CuTe5", "space_group": "C2/m", "property": "electric field gradients and quadrupole couplings", "method": {"name": "r²SCAN+rVV10", "program": "dft", "known_error": "In our tests on 74 crystals, 83 quadrupole couplings of various elements lay typically 10% from the measured ones, and within 25% four times in five, though small ones can be far off."}, "notes": ["The gradients are for atoms at rest. Vzz is the tensor's principal value of largest size. A coupling is the size of eQVzz/h, for the isotope's tabulated quadrupole moment Q (Stone, IAEA, INDC(NDS)-0833, 2021). A site's number counts its element's sites in the structure's order.", "Spin–orbit coupling is left out, which can move the gradients at and beside Te. In our tests it moved some heavy elements' by next to nothing, and Bi's in Bi₂Se₃ by over half."], "caution": "Some of these results are doubtful; see the notes after them.", "values": {"sites": {"Y1": {"Vzz_1e21_V_per_m2": -3.98, "asymmetry": 0.02}, "Y2": {"Vzz_1e21_V_per_m2": -3.94, "asymmetry": 0.07}, "Cu": {"Vzz_1e21_V_per_m2": 1.06, "asymmetry": 0.75, "Vzz_axis": "along b", "isotope": "63Cu", "quadrupole_coupling_size_MHz": 5.65, "highest_NQR_line_MHz": 3.08}, "Te1": {"Vzz_1e21_V_per_m2": 9.69, "asymmetry": 0.25}, "Te2": {"Vzz_1e21_V_per_m2": -1.53, "asymmetry": 0.48}, "Te3": {"Vzz_1e21_V_per_m2": -5.46, "asymmetry": 0.1}}}, "structure": {"cell": {"a": 7.5, "b": 12.925, "c": 7.464, "beta": 109.39}, "sites": [["Y", "4i", 0.2208, 0, 0.7642], ["Y", "8j", 0.2246, 0.1502, 0.2261], ["Cu", "2a", 0, 0, 0], ["Te", "2d", 0, 0.5, 0.5], ["Te", "4g", 0, 0.3357, 0], ["Te", "4h", 0, 0.1796, 0.5]], "relaxed_in": "r²SCAN+rVV10", "starting_structure": "a calculated one from the Alexandria database"}, "ground_state": {"method": "r²SCAN+rVV10", "program": "dft", "energy_above_hull_meV_per_atom": 0, "magnetic_order": "none"}, "notes_on_the_results": {"notes": ["At Cu, a coarser mesh of k-points changes the gradient by 22%.", "By Löwdin's projections, Cu's d orbitals hold 9.59 electrons, and dxy + dx²−y² − (dxz + dyz)/2 − dz² is 0.00, with z along the axis of Vzz. These counts move charge from anions to cations, so they compare only between sites with like neighbours, and to about 0.03 electron. A positive imbalance makes Vzz more positive, but uneven p orbitals, which aren't counted, often outweigh it.", "At Y1, Y2, Te1, Te2 and Te3, a coarser mesh of k-points may change the gradient by up to a quarter, or by 0.04 × 10²¹ V/m² where it is small."]}, "run_times": {"this_property": ["r²SCAN+rVV10 single point with electric field gradients, 2 runs (12 atoms): 19 s (288 k-points) and 31 s (576 k-points) on 16 vCPUs (AMD EPYC).", "r²SCAN+rVV10 single point (12 atoms, 288 k-points): 28 s on 16 vCPUs (AMD EPYC).", "Together these used 21 vCPU-minutes."]}}